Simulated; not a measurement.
{"formula": "FeScTeO6", "space_group": "P4_2nm", "property": "relaxed structure and formation energy", "method": {"name": "r²SCAN+U (U = 2.5 eV on Fe)", "program": "dft", "known_error": "On oxides and halides with a U in our tests, it missed measured formation enthalpies by 0.03 eV per atom and volumes by 1% on average. Its competing phases and elements may have used any of our builds. Put on one zero, their energies agreed within 0.13 meV per atom in nine of ten, but about one magnetic run in fifty ended in another state."}, "notes": ["A learned potential took the relaxation's first steps, and DFT finished it. No distortion of lower symmetry was looked for, except any that an order of spins or orbitals brings, so the crystal may be unstable against one.", "The values with spin–orbit coupling rest on a further run, with no atom moved and the spins started along c. All the others leave it out.", "The hull is built from a list of measured and predicted phases of these elements, in the same method. Most of those were relaxed by a learned potential and then loosely by DFT, which in a few left the potential's cell as it was.", "The energies of the metals with a U, and of O₂, F₂ and Cl₂, each have a shift that is fitted to measured formation enthalpies.", "A label such as O1 counts that element's sites, in the structure's order.", "Our list of phases has no other structure of this formula, so none was compared.", "Its gap is called direct or indirect in the zone of the magnetic cell, which is twice as large as the crystal's primitive cell and folds its bands.", "In our tests on oxides, the gap in r²SCAN with a U missed measured ones by 0.5 eV on average, and was about as often too wide as too narrow.", "r²SCAN+U can choose the wrong magnetic order, or give one to a crystal that really has none."], "structure": {"cell": {"a": 4.687, "c": 9.28}, "sites": [["Fe", "2a", 0, 0, 0], ["Sc", "2a", 0, 0, 0.3291], ["Te", "2a", 0, 0, 0.6646], ["O", "4c", 0.186, 0.186, 0.8241], ["O", "4c", 0.1942, 0.1942, 0.5103], ["O", "4c", 0.2079, 0.2079, 0.1609]], "relaxed_in": "r²SCAN+U (U = 2.5 eV on Fe)", "before_relaxation": {"source": "a calculated one from the Alexandria database", "space_group": "P4_2nm", "cell": {"a": 4.775, "c": 9.189}, "sites": [["Fe", "2a", 0, 0, 0], ["Sc", "2a", 0, 0, 0.3306], ["Te", "2a", 0, 0, 0.6662], ["O", "4c", 0.1825, 0.1825, 0.8343], ["O", "4c", 0.1926, 0.1926, 0.513], ["O", "4c", 0.2052, 0.2052, 0.1654]]}}, "values": {"formation_energy_eV_per_atom": -2.133, "energy_above_hull_meV_per_atom": 18, "band_gap_eV": 2.21, "gap_is_direct": false, "least_direct_gap_eV": 2.23, "density_g_per_cm3": 5.29, "volume_Å3_per_atom": 11.32, "magnetic_order": "antiferromagnetic", "kind_of_order_is_decided_in_this_method": true, "net_moment_μB_per_formula_unit": 0.0, "formation_energy_with_spin_orbit_eV_per_atom": -2.125, "band_gap_with_spin_orbit_eV": 2.21, "dimensions_of_bonding": 3, "is_polar": true, "nearest_neighbours_Å": {"Te–O": 1.93, "Fe–O": 2.03, "Sc–O": 2.08}, "neighbours": {"Fe": "6 O (4 at 2.03 and 2 at 2.05 Å) [FeO₆ octahedron, angles 74 to 100°]", "Sc": "6 O (4 at 2.08 and 2 at 2.12 Å) [ScO₆ octahedron, angles 75 to 101°]", "Te": "6 O (4 at 1.93 and 2 at 1.94 Å) [TeO₆ octahedron, angles 80 to 98°]", "O1": "1 Te at 1.93 Å, 1 Fe at 2.05 Å and 1 Sc at 2.08 Å", "O2": "1 Te at 1.93 Å, 1 Fe at 2.03 Å and 1 Sc at 2.12 Å", "O3": "1 Te at 1.94 Å, 1 Fe at 2.03 Å and 1 Sc at 2.08 Å"}, "shortest_distances_of_other_pairs_Å": {"Fe–Sc": 3.05}, "lowest_mixture_of_other_formulas": [{"formula": "Fe2TeO6", "space_group": "P4_2/mnm", "share_of_atoms": 0.5, "formation_energy_eV_per_atom": -1.507, "structure_is_from": "the Materials Project"}, {"formula": "Sc2TeO6", "space_group": "P321", "share_of_atoms": 0.5, "formation_energy_eV_per_atom": -2.795, "structure_is_from": "the Materials Project"}], "energy_above_that_mixture_meV_per_atom": 18}, "notes_on_the_results": {"notes": ["Through its 6 O, Fe shares edges with 1 Sc and 1 Te, and corners with 4 Sc and 4 Te. Through its 6 O, Sc shares edges with 1 Fe and 1 Te, and corners with 4 Fe and 4 Te. Through its 6 O, Te shares edges with 1 Fe and 1 Sc, and corners with 4 Fe and 4 Sc.", "The formation energy is relative to Fe's fitted energy, hcp Sc (ferromagnetic in r²SCAN, unlike the real metal; the moments lower that metal by about 40 meV per Sc atom), trigonal Te and O₂'s fitted energy.", "The relaxed crystal is itself among the listed phases, one from Alexandria.", "Occupations of the d shells' natural orbitals, out of 1 for each spin, with U = 2.5 eV on Fe: Fe, majority 1.00 × 2, 0.99 × 3 and minority 0.25, 0.23, 0.10, 0.09, 0.06."]}, "run_times": {"relaxation_and_ground_state": ["The learned potential PET-OMat, first guess at the structure, which DFT may not use (18 atoms): 11 s on 4 vCPUs (AMD EPYC).", "r²SCAN+U single point, 9 runs: from 10 s (18 atoms, 75 k-points, light settings) to 43 s (18 atoms, 192 k-points, spin-polarised) on 4 vCPUs (AMD EPYC), summing to 3.6 min.", "r²SCAN+U single point, 5 runs (spin-polarised): from 16 s (36 atoms, 32 k-points, light settings) to 56 s (36 atoms, 96 k-points) on 16 vCPUs (AMD EPYC), summing to 2.1 min.", "r²SCAN+U relaxation (18 atoms, 75 k-points, spin-polarised, 5 steps): 12 s on 16 vCPUs (AMD EPYC).", "r²SCAN+U single point with band energies, 4 runs (36 atoms, spin-polarised): from 35 s (24 k-points, bands at 13 k-points) to 1.9 min (96 k-points, bands at 71 k-points) on 16 vCPUs (AMD EPYC), summing to 4.5 min.", "r²SCAN+U+SOC single point with band energies (36 atoms, 24 k-points, bands at 13 k-points): 55 s on 16 vCPUs (AMD EPYC).", "Together these used 2.3 vCPU-hours."]}}